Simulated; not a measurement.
{"formula": "Na2PbGeBr6", "space_group": "R3", "property": "refractive index and optical absorption", "method": {"name": "r²SCAN+rVV10 by independent particles, moved to HSE06's gap, without excitons, local fields, phonons or spin–orbit coupling", "program": "dft", "known_error": "In our tests on 54 crystals with direct gaps over 1.2 eV, it missed the refractive index measured below the gap by 3% on average, while Abbe numbers were about a quarter too high, and absorption near the edge was often only half the measured."}, "notes": ["If p, d or f levels of Pb form a band edge, spin–orbit coupling mixes them, which can shrink the spread between polarisations.", "The onsets share the error of HSE06's gap. In our tests on 56 compounds of Tl, Pb or Bi, HSE06 without spin–orbit coupling missed the measured gap by 0.5 eV on average, and was usually too wide.", "If this is a halide perovskite, its gap with the coupling is far too narrow: in our tests by 0.5 eV with germanium, and in static cubic cells by 1.1 to 2.1 with tin and 1.5 with lead.", "The remaining notes are on the crystal's structure and ground state.", "Without spin–orbit coupling, the gap in r²SCAN+rVV10 of a halide of Tl or Pb is typically about 10% too narrow.", "With spin–orbit coupling a gap in r²SCAN+rVV10 is usually too narrow, so it needn't be nearer the real one than the gap without."], "caution": "Some of these results are doubtful; see the notes after them.", "values": {"refractive_index_at_long_wavelengths": 2.12, "electronic_permittivity": 4.51, "refractive_index_at_589_nm": 2.26, "refractive_index_at_589_nm_by_polarisation": {"across c": 2.25, "along c": 2.26}, "birefringence_at_long_wavelengths": 0.008, "birefringence_at_589_nm": 0.009, "abbe_number": 10, "onset_of_direct_absorption_at_1_per_μm_eV": 3.03, "onset_above_band_gap_eV": 0.05, "onset_of_direct_absorption_at_10_per_μm_eV": 3.49, "direct_absorption_at_589_nm_per_μm": 0, "efficiency_of_an_ideal_solar_cell_0.5_μm_thick_by_direct_absorption_percent": 4.1}, "structure": {"cell": {"a": 7.317, "c": 19.854}, "sites": [["Na", "3a", 0, 0, 0], ["Na", "3a", 0, 0, 0.4928], ["Pb", "3a", 0, 0, 0.1905], ["Ge", "3a", 0, 0, 0.6848], ["Br", "9b", 0.01, 0.7073, 0.5975], ["Br", "9b", 0.0221, 0.341, 0.7599]], "relaxed_in": "r²SCAN+rVV10", "starting_structure": "a calculated one from the Alexandria database"}, "ground_state": {"method": "r²SCAN+rVV10", "program": "dft", "energy_above_hull_meV_per_atom": 35, "magnetic_order": "none"}, "notes_on_the_results": {"notes": ["Every transition is moved up by 0.41 eV, which makes the least direct gap 3.02 eV, as in HSE06. The band gap in HSE06 is 2.98 eV, and without phonons nothing is absorbed between the two.", "The transition across r²SCAN+rVV10's least direct gap, at Γ, is allowed: its Kane energy 2|p|²/m is 3.47 eV, as a mean over polarisations (5.2 across c and 0.00 along c). That is summed over the 2 transitions within about 0.03 eV of the lowest.", "Some polarisation reaches 1 per μm at 3.02 eV, and at 3.19 eV all of them do, a spread of 0.16 eV. By axis, it is first reached at 3.02 eV across c and 3.19 eV along c.", "Up to 10 eV, the mean ε₂, smoothed by 0.1 eV, has peaks of 4.7 at 4.1 eV and 7.4 at 5.2 eV.", "Sunlight (AM1.5G) offers 2.0 mA/cm² above the band gap of 2.98 eV, of which a film 500 nm thick on a mirror, with no reflection at its front, absorbs 1.7. With only the radiative loss of a perfect absorber with that gap, a film's efficiency would be 4.1%.", "Spin–orbit coupling, which is left out, narrows the least direct gap by 0.69 eV, and may move the onsets by as much. The Abbe number would be lower, with the edge so near to blue light. A solar cell's efficiency could be far from this one."]}, "run_times": {"this_property": ["HSE06 single point with band energies (10 atoms, 50 k-points, bands at 2 k-points): 57 s on 16 vCPUs (Intel Xeon).", "r²SCAN+rVV10 single point with independent-particle optics (10 atoms, 4×4×4 k-mesh, 98 bands, k·p interpolation between the k-points): 50 s on 4 vCPUs (Intel Xeon).", "r²SCAN+rVV10 single point with independent-particle optics (10 atoms, 4×4×4 k-mesh, 1 k-point for the optics, 23 empty bands): 82 s on 4 vCPUs (Intel Xeon).", "Together these used 24 vCPU-minutes."]}}